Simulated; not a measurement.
{"formula": "CeO2", "space_group": "Fm-3m", "property": "the optical frequencies, with the atoms that move in each", "method": {"name": "lattice dynamics at Γ, starting from the crystal as relaxed in SCAN", "program": "VASP 6.6.1", "run_in": "SCAN", "as_run": ["VASP calculated the vibrations at Γ from displacements in SCAN, for the relaxed crystal."], "in_general": "The harmonic frequencies at the zone centre of the primitive cell are calculated in the ground state's own method and magnetic order, for a metal or an insulator. They leave out the longitudinal shift, anharmonicity and the rest of the zone, so they can't show that a crystal is stable. Against 15 or more crystals' measurements, r²SCAN's and HSE06's highest frequency was typically 2 or 3% off, more if soft. Our DFT code gives the force constants, or VASP the forces on displaced atoms, from which our own scripts take them. The scripts impose the crystal's symmetry and the acoustic sum rule, and find the modes."}, "notes": ["VASP calculated the vibrations at Γ from displacements in SCAN, for the relaxed crystal."], "values": {"lowest_optical_vibration_at_Γ_in_cm⁻¹": 257, "highest_vibration_at_Γ_without_the_longitudinal_shift_in_cm⁻¹": 431}, "structure": {"cell": {"a": 5.425}, "sites": [["Ce", "4a", 0, 0, 0], ["O", "8c", 0.25, 0.25, 0.25]], "relaxed_in": "SCAN", "starting_structure": "a measured one from the Crystallography Open Database"}, "notes_on_the_results": {"notes": ["Optical vibrations at Γ in cm⁻¹, each with the element that has the largest share of its kinetic energy: 257 (×3, 81% O), 431 (×3, 100% O). In a polar crystal these are the transverse frequencies.", "Each element's frequency in cm⁻¹, if one of its atoms moved in every primitive cell, all in step, with the other atoms held, as a root mean square over sites and directions: Ce 111 and O 346. That leaves out the forces between an atom and its own copies, the nearest 3.8 Å away, so an atom that moved alone could be far faster. The root mean square of all the frequencies at Γ, with the three acoustic ones as zero, is 290 cm⁻¹."]}, "run_times": {"this_calculation": ["VASP, SCAN forces in one displaced cell for Γ phonons, 4 runs (3 atoms, 7×7×7 k-mesh): 38 to 63 s each on 16 vCPUs, summing to 3.4 min."]}}